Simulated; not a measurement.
{"step": "Si–Si + HF → Si–F + H–Si", "site": "a vacancy of O", "place": "2.5 Å into the amorphous SiO₂ from interface 1, monolayer MoS₂ under amorphous SiO₂", "stack": "amorphous SiO₂ on monolayer MoS₂", "series": ["the reactions of one O vacancy (at O149, a vacancy of O) in a stack of amorphous SiO₂ on monolayer MoS₂, by the reagent"], "model": "The clean cell has 183 atoms and is 12.7 × 11.0 Å in the plane. It repeats 6 Å of monolayer MoS₂ and 16 Å of amorphous SiO₂, with no vacuum. The periodic stack alternates unstrained monolayer MoS₂ with amorphous SiO₂, whose outermost O atoms are 14 Å apart, across van der Waals gaps. The oxide's faces have 2.9 hydroxyl groups per nm². The oxide was melted and quenched alone, between flat walls, on the learned potential NEP89, and then annealed on the learned potential PET-MAD, while a restraint kept the film from polarising along the normal. This one was chosen from 8 that r²SCAN+rVV10 relaxed, by their energies, gaps, built-in fields and odd coordinations. r²SCAN+rVV10 aged it by keeping whichever of 84 local disturbances lowered it, and relaxed its atoms and its period. It is one model of many possible local structures.", "method": "Plane-wave PAW DFT in our DFT code, with waves that fade out about a cutoff of 510 eV and end at 561, the one k-point (¼, ¼, ¼) and 0.01 eV of Gaussian smearing. A model of springs sketched routes for this step, with its possible partners and the sides from which they meet. A learned potential followed those, and proposed 3 routes. The meta-GGA r²SCAN took a single point at each one's top, and relaxed the ends of each, with all atoms free in a fixed lattice. It ran a climbing-image nudged elastic band of five inner images on 1 of them. The screened hybrid HSE06 then relaxed that route's ends and band again. The values in the double range-separated hybrid HISS are single points on HSE06's structures. The values in the GGA RPBE are single points on r²SCAN's structures. In this stack r²SCAN has rVV10 and HSE06 has D3(BJ), and the others have no dispersion. The periodic images of each stage's fitted dipole are removed by this study's own model of layered dielectrics. In the model that corrects for periodic images, the sheet has its bulk crystal's permittivities over one layer's spacing, and a further 0.6 Å of vacuum, with smoothed edges, parts it from the insulator on each side. That width was fitted to the far atoms' potentials in 58 charged states of such stacks with glasses, and in five with h-BN. Every functional's start, top and end were solved with a search for lower electronic states. This is one step at one site of one model, and another mechanism can be lower. The energies have no vibrations, tunnelling or temperature.", "known_errors": "Against 10 measured activation energies of H₂'s reaction with dangling bonds and of the H's loss, with zero-point terms, HSE06 was 0.35 eV off on average (16% of their size). That missed our marks, but beat predicting no change between like cases. The others' mean misses were: HISS 0.36 eV (17%), r²SCAN 0.39 eV (18%). At the Si and Ge of a channel, its barriers counted from H₂ in the gas were on average 0.33 eV too low (21%), and its energies to free an H atom 0.48 eV too high (18%). Some of the measured barriers count from H₂ dissolved in the oxide, which could move that first error by 0.1 eV (6%) either way. Those are all in Si, SiGe, SiC or SiO₂, and no other material's, passivant's or step's energy was checked. In 162 cases drawn at random, a wider search from another seed found a top over 0.1 eV lower in r²SCAN for 11, by up to 1.05 eV (65% of its barrier). In 124 cases, VASP's r²SCAN barrier on the same structures differed by 0.01 eV on average (0.9%). A site alone was relaxed once from the clean stack's structure, with no search for lower forms. ", "conventions": "The reaction energy is the end's less the start's. Each is this route's own local minimum, with the reactants or the products side by side, and their lowest form can lie well under it. Atoms keep their numbers in the clean stack, but for added ones and the site's own H, which follow those, and z runs across the layers. Each near atom is given in one periodic image, so a bond may cross the cell's edge. An IAO charge is an atom's charge in our DFT code's intrinsic atomic orbitals.", "bonds_in_HSE06": {"broken": ["Si71–Si75", "F184–H185"], "formed": ["Si71–F184", "Si75–H185"]}, "barrier_eV": {"HSE06": 1.07, "HISS": 1.16, "r²SCAN": 0.95, "RPBE": 1.0}, "reverse_barrier_eV": {"HSE06": 3.73, "HISS": 4.01, "r²SCAN": 3.71, "RPBE": 3.38}, "reaction_energy_eV": {"HSE06": -2.66, "HISS": -2.85, "r²SCAN": -2.75, "RPBE": -2.38}, "eV over the neutral site alone and HF in the gas": {"start": {"HSE06": -0.42, "HISS": -0.25, "r²SCAN": -0.51, "RPBE": -0.04}, "top": {"HSE06": 0.65, "HISS": 0.91, "r²SCAN": 0.45, "RPBE": 0.97}, "end": {"HSE06": -3.08, "HISS": -3.1, "r²SCAN": -3.26, "RPBE": -2.42}}, "agreement_of_the_functionals": {"spread_of_the_barrier": "0.21 eV, or 20% of HSE06's barrier", "all_give_the_reaction_energy_one_sign": true}, "paths": {"HSE06": {"distance_along_it_angstrom": [0.0, 1.73, 3.04, 5.03, 7.36, 9.7, 11.92], "uncorrected_energy_eV": [0.0, 0.13, 0.17, 1.07, -2.03, -2.6, -2.65], "lengths_angstrom": {"Si71–Si75": [2.35, 2.34, 2.36, 2.61, 3.49, 3.76, 3.89], "Si71–F184": [3.15, 3.04, 2.87, 2.03, 1.58, 1.58, 1.58], "Si75–H185": [4.53, 3.93, 3.45, 1.93, 1.45, 1.47, 1.47], "F184–H185": [0.93, 0.92, 0.93, 1.11, 2.09, 2.64, 3.03]}}, "r²SCAN": {"distance_along_it_angstrom": [0.0, 2.02, 3.46, 5.44, 7.65, 9.89, 12.16], "uncorrected_energy_eV": [0.0, 0.14, 0.17, 0.95, -2.03, -2.68, -2.75], "lengths_angstrom": {"Si71–Si75": [2.35, 2.35, 2.37, 2.61, 3.46, 3.73, 3.87], "Si71–F184": [2.96, 2.96, 2.96, 2.08, 1.59, 1.58, 1.58], "Si75–H185": [4.43, 3.73, 3.28, 1.93, 1.45, 1.47, 1.47], "F184–H185": [0.94, 0.93, 0.93, 1.13, 2.07, 2.55, 2.94]}}}, "hydrogen's_vibrations_in_r²SCAN": {"moving_atoms_with_all_others_held": ["H185"], "harmonic_modes_per_cm": {"start": [622, 636, 3569], "top": ["622i", 872, 1596], "end": [811, 842, 2261]}, "zero_point_energy_to_add_eV": {"barrier": {"H": -0.146, "D": -0.103}, "reverse_barrier": {"H": -0.09, "D": -0.063}, "reaction_energy": {"H": -0.057, "D": -0.04}}}, "rates": {"about": "Estimates as (kT/h) exp(−barrier/kT), with any zero-point term above, and with no entropy or tunnelling. They are for atoms that already lie as at that end, so the supply of a reactant isn't in them. A barrier under 0.15 eV has none, nor has a path with no top between its ends, or an end that is held or that lies over a dip. The isotope ratio is from the harmonic partition functions of the modes above. An error of 0.1 eV is a factor of 18 at 125 °C, and of 6 at 400 °C.", "forward at 125 °C": {"log10_per_second": {"HSE06": 1.2, "HISS": 0.1, "r²SCAN": 2.7, "RPBE": 2.1}, "spread_in_decades": 2.6, "rate_over_that_with_D_for_every_moving_H": 4.0}, "forward at 400 °C": {"log10_per_second": {"HSE06": 6.2, "HISS": 5.6, "r²SCAN": 7.1, "RPBE": 6.8}, "spread_in_decades": 1.5, "rate_over_that_with_D_for_every_moving_H": 2.5}, "reverse at 125 °C": {"log10_per_second": {"HSE06": -33.2, "HISS": -36.7, "r²SCAN": -32.9, "RPBE": -28.7}, "spread_in_decades": 8.0, "rate_over_that_with_D_for_every_moving_H": 2.3}, "reverse at 400 °C": {"log10_per_second": {"HSE06": -14.1, "HISS": -16.2, "r²SCAN": -14.0, "RPBE": -11.5}, "spread_in_decades": 4.7, "rate_over_that_with_D_for_every_moving_H": 1.8}}, "electrons_in_HSE06": {"gap of monolayer MoS₂, eV": 2.12, "start": {"iao_charges": {"F184": -0.52, "H185": 0.47, "Si71": 1.36, "Si75": 1.38}, "localised orbitals over the valence edge of monolayer MoS₂": [{"eV": -1.63, "spin": "both", "filling": 1.0, "largest_shares": {"Si71": 0.2, "Si75": 0.2, "O141": 0.1, "O136": 0.07}}]}, "top": {"iao_charges": {"F184": -0.51, "H185": 0.24, "Si71": 1.58, "Si75": 1.38}}, "end": {"iao_charges": {"F184": -0.55, "H185": -0.18, "Si71": 1.9, "Si75": 1.55}}}, "ends_in_HSE06": {"start": [{"atom": "F184", "bonds_angstrom": {"H185": 0.934}}, {"atom": "H185", "bonds_angstrom": {"F184": 0.934}}, {"atom": "Si71", "bonds_angstrom": {"O106": 1.619, "O136": 1.652, "O141": 1.665, "Si75": 2.345}, "bond_angles_degrees": [88.0, 101.6, 105.8, 107.6, 109.8, 139.3]}, {"atom": "Si75", "bonds_angstrom": {"O163": 1.615, "O124": 1.633, "O98": 1.66, "Si71": 2.345}, "bond_angles_degrees": [86.9, 104.5, 108.9, 109.8, 113.0, 129.0]}], "end": [{"atom": "F184", "bonds_angstrom": {"Si71": 1.578}}, {"atom": "H185", "bonds_angstrom": {"Si75": 1.466}}, {"atom": "Si71", "bonds_angstrom": {"F184": 1.578, "O106": 1.593, "O136": 1.618, "O141": 1.626}, "bond_angles_degrees": [107.2, 107.9, 108.6, 108.9, 110.5, 113.7]}, {"atom": "Si75", "bonds_angstrom": {"H185": 1.466, "O163": 1.619, "O124": 1.629, "O98": 1.635}, "bond_angles_degrees": [105.4, 106.9, 108.9, 110.6, 112.0, 112.9]}]}, "near_atoms_in_HSE06_angstrom": {"start": {"H185": [2.36, 1.64, 0.86], "F184": [1.79, 1.53, 0.13], "Si71": [0.64, -1.05, 1.5], "Si75": [-1.44, -0.79, 0.45], "O124": [-2.21, 0.58, 0.0], "O136": [0.53, 0.07, 2.72], "O106": [2.19, -1.28, 1.11], "O163": [-1.65, -2.0, -0.6], "O141": [0.09, -2.5, 2.1], "O98": [-2.13, -1.2, 1.91], "O156": [-1.47, 1.75, 2.15], "Si56": [-0.19, 1.47, 3.08], "Si60": [-2.54, 1.86, 0.95], "S4": [-1.53, -0.4, -3.12], "S10": [1.63, -0.42, -3.09], "Si53": [-1.4, -2.37, 2.76], "H178": [-2.51, -2.37, -0.8], "O128": [0.88, 2.65, 2.8], "Si67": [3.66, -1.59, 1.74], "O130": [3.28, 1.79, 2.46], "O132": [-1.11, -1.97, 4.31], "O152": [-4.08, 1.88, 1.43], "O159": [4.6, -0.29, 1.67], "Si59": [2.38, 2.8, 3.36], "O100": [-2.34, -3.68, 2.73], "O134": [3.54, -1.87, 3.34], "Si80": [4.74, 1.06, 2.52], "S30": [-3.13, -3.17, -3.1], "S33": [-4.7, -0.42, -3.1], "O101": [2.91, 4.25, 3.02], "O148": [-4.44, -2.21, 3.41]}, "top, those over 0.1 Å from the start": {"H185": [0.0, 0.0, 0.0], "F184": [0.96, 0.55, 0.05], "Si71": [0.68, -0.91, 1.43], "Si75": [-1.72, -0.76, 0.41], "O124": [-2.47, 0.62, -0.03], "O136": [0.42, 0.13, 2.64], "O163": [-2.11, -2.0, -0.56], "O141": [0.02, -2.36, 1.91], "O98": [-2.19, -1.07, 1.95], "O156": [-1.54, 1.85, 2.05], "Si56": [-0.27, 1.56, 3.0], "Si60": [-2.68, 1.93, 0.92], "S4": [-1.53, -0.53, -3.12], "S10": [1.63, -0.54, -3.1], "Si53": [-1.4, -2.26, 2.72], "H178": [-2.63, -2.74, -0.25], "O128": [0.82, 2.72, 2.75], "O130": [3.23, 1.78, 2.56], "O132": [-1.03, -1.9, 4.25], "O152": [-4.18, 1.96, 1.48], "O100": [-2.34, -3.57, 2.7], "O134": [3.61, -1.83, 3.4], "S30": [-3.14, -3.29, -3.1], "S33": [-4.71, -0.54, -3.09]}, "end, those over 0.1 Å from the start": {"H185": [-2.33, -1.79, -0.59], "F184": [0.29, -0.39, -0.01], "Si71": [0.76, -0.98, 1.38], "Si75": [-3.0, -0.92, 0.38], "O124": [-2.75, 0.64, -0.04], "O136": [0.4, 0.11, 2.53], "O106": [2.31, -1.3, 1.26], "O163": [-4.57, -1.28, 0.53], "O141": [-0.08, -2.34, 1.68], "O98": [-2.33, -1.08, 1.86], "O156": [-1.54, 1.82, 1.97], "Si56": [-0.28, 1.52, 2.91], "Si60": [-2.74, 1.94, 0.9], "S4": [-1.46, -0.52, -3.04], "S10": [1.71, -0.53, -3.03], "Si53": [-1.46, -2.25, 2.54], "H178": [-5.13, -1.27, -0.25], "O128": [0.82, 2.68, 2.68], "Si67": [3.79, -1.58, 1.84], "O130": [3.21, 1.71, 2.55], "O132": [-1.01, -1.91, 4.07], "O152": [-4.2, 2.05, 1.56], "O159": [4.71, -0.26, 1.76], "O100": [-2.38, -3.58, 2.6], "O134": [3.68, -1.9, 3.42], "Si80": [4.7, 1.12, 2.59], "S30": [-3.06, -3.28, -3.02], "S33": [-4.64, -0.53, -3.03]}}, "run_times": ["r²SCAN relaxation in our DFT code (183 atoms): 63 s on 16 vCPUs (AMD EPYC).", "r²SCAN single point with a search for lower states in our DFT code, 5 runs (182 to 184 atoms): 199 to 367 s each on 16 vCPUs (AMD EPYC, AMD EPYC 9R45, Intel Xeon).", "sketches of the reaction's routes from a model of springs: 4 s on 2 vCPUs (Intel Xeon).", "searches for saddles and their ends with a learned potential, and not DFT (184 atoms): 51 s on one shared H100.", "r²SCAN single point in our DFT code, 3 runs (184 atoms): 40 to 86 s each on 16 vCPUs (Intel Xeon 6975P-C, Intel Xeon Platinum 8259CL).", "r²SCAN relaxation of a reaction's end in our DFT code, 7 runs (182 to 184 atoms): 86 to 373 s each on 16 vCPUs (AMD EPYC, AMD EPYC 9755, Intel Xeon).", "r²SCAN elastic band in our DFT code (184 atoms): 2,198 s on 16 vCPUs (Intel Xeon).", "HSE06 relaxation in our DFT code (183 atoms): 453 s on 16 vCPUs (AMD EPYC).", "HSE06 single point with a search for lower states in our DFT code, 2 runs (182 to 183 atoms): 909 to 1,274 s each on 16 vCPUs (AMD EPYC).", "HSE06 relaxation of a reaction's end in our DFT code, 3 runs (182 to 184 atoms): 375 to 638 s each on 16 vCPUs (AMD EPYC, Intel Xeon).", "HSE06 elastic band in our DFT code (184 atoms): 4,750 s on 16 vCPUs (Intel Xeon).", "HSE06 single point with a search for lower states in our DFT code, 3 runs (184 atoms): 36 to 40 s each on one H100.", "HISS single point with a search for lower states in our DFT code, 3 runs (184 atoms): 57 s each on one H100.", "HISS single point with a search for lower states in our DFT code, 2 runs (182 to 183 atoms): 1,029 to 2,722 s each on 16 vCPUs (AMD EPYC, Intel Xeon).", "RPBE single point with a search for lower states in our DFT code, 5 runs (182 to 184 atoms): 52 to 112 s each on 16 vCPUs (AMD EPYC, AMD EPYC 9R45, Intel Xeon).", "r²SCAN displacements of hydrogen in our DFT code, 3 runs (184 atoms): 160 to 266 s each on 16 vCPUs (Intel Xeon)."]}